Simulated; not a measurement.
{"formula": "RbPdSe", "space_group": "C2/m", "property": "plasma frequency and Fermi velocity", "method": {"name": "r²SCAN+rVV10", "program": "The DFT code and BoltzTraP2 26.3.1", "known_error": "In our tests on 28 metals, its plasma frequencies missed the measured ones by 13% in the median and were mostly too high, most of all in the magnets Fe and FeSn, at 1.7 and 2.6 times the measured."}, "notes": ["BoltzTraP2 interpolated the bands from 1732 irreducible k-points. The sums over the Fermi surface are at 300 K, without spin–orbit coupling. The plasma frequency is Drude's, unscreened. All electrons are taken to have one mean free path λ, which isn't calculated. Correlations that make electrons heavier are left out."], "caution": "Some of these results are doubtful; see the notes after them.", "values": {"plasma_frequency_eV": 3.11, "rms_fermi_velocity_1e5_m_per_s": 6.45, "resistivity_times_mean_free_path_1e-16_ohm_m2": 34.3, "lowest_plasma_frequency_eV": 0.14, "highest_plasma_frequency_eV": 5.03, "resistivity_times_mean_free_path_along_best_axis_1e-16_ohm_m2": 13.5, "resistivity_times_mean_free_path_along_worst_axis_1e-16_ohm_m2": null}, "structure": {"cell": {"a": 12.612, "b": 4.408, "c": 6.419, "beta": 106.77}, "sites": [["Rb", "4i", 0.1006, 0, 0.3026], ["Pd", "4i", 0.2053, 0, 0.885], ["Se", "4i", 0.3704, 0, 0.2343]], "relaxed_in": "r²SCAN+rVV10", "starting_structure": "a calculated one from the Alexandria database"}, "ground_state": {"method": "r²SCAN+rVV10", "program": "dft", "energy_above_hull_meV_per_atom": 82, "magnetic_order": "none"}, "notes_on_the_results": {"notes": ["The plasma frequency is 5.03 eV along b, 1.92 at 24° from [101] and 0.14 at 13° from [10−1], with a root mean square of 3.11. On their own k-mesh, these sums have 0.25 states per eV and atom at the Fermi level.", "The resistivity times λ is 13.5 × 10⁻¹⁶ Ω m² along b, 74.0 at 24° from [101] and 13000 at 13° from [10−1], with a harmonic mean of 34.3. A product of over 999 isn't given as a value, since it is only rough, and the k-mesh's noise can make it far too low.", "A plasma frequency under 0.2 eV may be mostly the k-mesh's noise.", "The remaining notes are on the crystal's structure and ground state.", "The crystal's relaxation began in space group P-1 with 6 atoms in the primitive cell, and ended within 0.03 Å of the higher symmetry of space group C2/m."]}, "run_times": {"this_property": ["r²SCAN+rVV10 single point with band energies, 5 runs (6 atoms, 288 k-points): from 8 s (bands at 320 k-points) to 46 s (bands at 1,732 k-points) on 16 vCPUs, summing to 1.7 min.", "BoltzTraP2, band interpolation and Boltzmann transport, 3 runs (6 atoms, 2 bands): from 2 s (218 irreducible k-points) to 12 s (1,732 irreducible k-points) on 4 vCPUs (AMD EPYC), summing to 17 s.", "Together these used 28 vCPU-minutes."]}}